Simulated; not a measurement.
{"defect": "a vacancy of N", "place": "3.9 Å into the Al₀.₂₅Ga₀.₇₅N from interface 1, the metal face, (0001), of Al₀.₂₅Ga₀.₇₅N under SiO₂", "stack": "SiO₂ on the polar faces of Al₀.₂₅Ga₀.₇₅N", "series": ["the N vacancy in a stack of SiO₂ on the polar faces of Al₀.₂₅Ga₀.₇₅N, by its depth at interface 1, the metal face, (0001), of Al₀.₂₅Ga₀.₇₅N under SiO₂"], "model": "The clean cell has 266 atoms and is 11.5 × 11.5 Å in the plane. It repeats 12 Å of Al₀.₂₅Ga₀.₇₅N and 13 Å of amorphous SiO₂, with no vacuum. In the plane the Al₀.₂₅Ga₀.₇₅N has r²SCAN's lattice constant of GaN (a = 3.184 Å). About a quarter of each plane's cations are Al, at random, but its band edges are an ordered alloy's. The film is one small, fully bonded network of about 2.3 g/cm³, which stands in for the glass. Interface 1 has nine Ga–O and three Al–O bonds to the film. Interface 2 has seven N–Si and four N–Ga bonds to the film, with four Ga atoms in the film beside it. Both faces' bonding was chosen by counting electrons, to fill every bond and to offset the crystal's polarisation. The cell has one threefold Al atom and three threefold O atoms. The cell began with the bonds of a model of SiO₂ on the polar faces of GaN. That is one of 48 networks that were annealed by switching bonds under a model of springs, with six H atoms on chosen sorts of site. The learned potential PET-MAD relaxed the lowest, and r²SCAN chose among eight for a low energy, a clean gap, a small field in the channel and a usual density. The cell was aged until 47 anneals and pushes with PET-MAD proposed nothing that r²SCAN put 0.01 eV lower. r²SCAN then relaxed its atoms and its period. A real interface has many local structures, and this is only one.", "method": "Plane-wave PAW DFT in our DFT code, with waves that fade out about a cutoff of 510 eV and end at 561, the one k-point (¼, ¼, ¼) and 0.01 eV of Gaussian smearing. The meta-GGA r²SCAN and the screened hybrid HSE06 each relaxed all the atoms, at a fixed lattice. The learned potential PET-MAD, which knows no charge, relaxed 86 starts near this site and proposed 32 forms. Rough neutral single points, and then the relaxed states' orbitals, suggested which charges could be stable with the Fermi level between about -0.2 and 4.0 eV on HSE06's scale below. No charge past ±4 was tried, nor past ±2 in a cell that differs from the clean one only by an O atom or an added H. r²SCAN relaxed the likeliest forms, and some that were built by rule, with the charge +3, +2, +1, 0, −1, −2, −3 or −4. In each charge that it held, it also relaxed any new form among the lowest two that another learned potential found from those forms and 32 or more distortions. That search had two rounds, whose starts and forms are counted together, repeats included. The second had more and other distortions, and handed up to twice as many forms to r²SCAN. Forms in which two of the alloy's own unlike atoms had changed places were dropped, and the lowest were relaxed again with those changed back. In the end, in the model of the images, one Gaussian and its dipole were replaced, unless that gave a lower energy, by three Gaussian charges of either sign, at the defect's centre and 4 Å above and below it, which add up to its own and are fitted to the far atoms' potential. The forms were then ranked again. HSE06 relaxed the lowest of them and further starts, with the charge +3, +2, +1, 0, −1, −2 or −3. Each charge's lowest state was then solved again, in every functional, with a free spin and a search for lower electronic states. A charge counts only if it stays at the defect. Its periodic images are removed by this study's own solution of Komsa and Pasquarello's model, with a Gaussian charge and a fitted dipole between layers of calculated permittivity, lined up at the far atoms. As a check, HSE06 relaxed each state again in a cell of twice the area, without that search. A layer's band edges are calculated apart, in the same functional on a k-mesh, and lined up by the potential at its inner atoms. They are the bulk material's, and lack a thin layer's confinement, though a monolayer's are those of the lone sheet. A crystal's have r²SCAN's shift from spin–orbit coupling, which nothing else has, and a glass's lie in the tails of its bands. No energy has vibrations or temperature.", "known_errors": "Against 10 measured levels of dangling bonds at Si and SiC under SiO₂, HSE06 was 0.58 eV off on average (28% of the gap). That failed our check, as it did no better between like cases than predicting no change. On Si its +1/0 levels were on average 0.31 eV too low (28%), and its 0/−1 levels 0.13 eV too high (12%). On SiC those of a C adatom over a second-layer C, which may not be the measured centre, were 2.01 eV too high (62%). On the hollow site, which was tried afterwards, its +1/0 level was 0.43 eV too low (13%), and its 0/−1 level 0.92 eV too high (28%). Against 46 measured levels of main-group defects in bulk crystals, placed in the middle of such stacks' channels, HSE06 gave a value for 43, and was 0.13 eV off on average (7% of the gap). That missed our marks, but beat predicting no change between like cases. Against 24 measured levels of transition metals placed likewise, HSE06 was 0.18 eV off on average (13% of the gap). That passed our check. Against 9 measured levels in insulators, which are less surely assigned, HSE06 gave a value for 7, and was 0.54 eV off on average (8% of the insulator's calculated gap), mostly too low. That missed our marks, but beat predicting no change between like cases. Against 36 measured valence offsets at insulators, HSE06 was 0.73 eV off on average (36% of their size), mostly too low. That missed our marks, but beat predicting no change between like cases. HSE06's isotropic hyperfine couplings were a median of 22% from 9 measured ones. That missed our marks, but beat predicting no change between like cases. This stack's HSE06 barrier for holes from Al₀.₂₅Ga₀.₇₅N into amorphous SiO₂, at its (0001) face, is 2.27 eV (70%) under one laboratory's measurement. A 4×4 k-mesh moved r²SCAN's formation energies of seven defects by up to 0.03 eV (about 1%) in a stack on Si that is 12 Å wide, and a Si vacancy's by 0.18 eV (about 5%) in one of 11 Å. The search for forms had one round unless the method says two, and it can miss a lower one, above all in a glass. After one round, a harder search put some charge over 0.1 eV lower in r²SCAN in 18 of 70 random defects, by 0.55 eV on average (19% of those formation energies) and up to 1.3. After two, a third round did so in 8 of 50 others, by 0.47 eV on average (23% of those formation energies) and up to 1.0. A state with fewer than two unpaired electrons had our DFT code's light search for lower electronic states, and its standard one lowered none of 180 such states. In 139 defects, VASP's r²SCAN levels on the same structures differed by 0.02 eV on average (0.8% of the first layer's HSE06 gap).", "conventions": "Edges, levels and orbitals count from each functional's own valence edge of Al₀.₂₅Ga₀.₇₅N, where that layer comes nearest to the defect. A formation energy has the Fermi level there, and exchanges atoms with N₂ molecules. Atoms keep their numbers in the clean stack. The near atoms' places count from the defect's centre, with z across the layers. Each is at its periodic image nearest that, so a bond may cross the cell's edge. An IAO charge is an atom's charge in our DFT code's intrinsic atomic orbitals. A distortion includes any shift of whole layers against each other, which so small a cell can exaggerate.", "the_site_in_the_clean_stack_in_HSE06": {"atoms": [{"atom": "N92", "bonds_angstrom": ["Al 1.893", "Al 1.914", "Ga 1.955", "Ga 1.961"], "bond_angles_degrees": [106.0, 106.3, 109.1, 109.7, 112.4, 113.0], "iao_charge": -0.96}], "distances_between_its_neighbours_angstrom": [3.1, 3.13, 3.13, 3.15, 3.16, 3.23]}, "band_edges_eV": {"HSE06": {"Al₀.₂₅Ga₀.₇₅N": {"valence": 0.0, "conduction": 3.72}, "amorphous SiO₂": {"valence": -0.93, "conduction": 6.55}}, "HISS": {"Al₀.₂₅Ga₀.₇₅N": {"valence": 0.0, "conduction": 4.6}, "amorphous SiO₂": {"valence": -1.2, "conduction": 7.34}}, "TASK": {"Al₀.₂₅Ga₀.₇₅N": {"valence": 0.0, "conduction": 3.68}, "amorphous SiO₂": {"valence": -0.82, "conduction": 7.67}}, "r²SCAN": {"Al₀.₂₅Ga₀.₇₅N": {"valence": 0.0, "conduction": 2.9}, "amorphous SiO₂": {"valence": -0.68, "conduction": 5.68}}, "G₀W₀ from HSE06, in the bulk crystal, on HSE06's scale, with no like correction to the defect's levels": {"known_error": "G₀W₀'s edges aren't shown to be better than the hybrids'. It has no vertex terms or vibrations, its gap of Si is 1.41 eV, or 26% over the 1.12 measured at room temperature, and a start from r²SCAN made seven crystals' gaps 6 to 15% narrower.", "Al₀.₂₅Ga₀.₇₅N": {"valence": -0.83, "conduction": 3.65}}}, "lowest held charges as the Fermi level rises through the gap of Al₀.₂₅Ga₀.₇₅N": {"HSE06": ["+3", "+1", "0", "−1"], "HISS": ["+3", "+2", "+1", "0", "−1"], "TASK": ["+1", "0", "−1"], "r²SCAN": ["+1", "0"]}, "charge_transition_levels": [{"charges": "+3/+2", "eV": {"HSE06": 0.43, "HISS": 0.85, "TASK": -0.06, "r²SCAN": -0.17}, "against Al₀.₂₅Ga₀.₇₅N": {"in the gap": ["HSE06", "HISS"], "under the valence edge": ["TASK", "r²SCAN"]}, "in_HSE06": {"both_charges_can_be_the_lowest": true, "mass_weighted_distortion_angstrom_root_u": 3.8, "from the edges of Al₀.₂₅Ga₀.₇₅N, eV": {"over_valence": 0.43, "under_conduction": 3.29}, "from the edges of amorphous SiO₂, eV": {"over_valence": 1.35, "under_conduction": 6.12}, "at the fixed atoms of charge +3": {"vertical_level_eV": 1.58, "relaxation_energy_eV": 1.15}, "at the fixed atoms of charge +2": {"vertical_level_eV": -0.52, "relaxation_energy_eV": 0.94}, "eV in a cell of twice the area": 0.47}}, {"charges": "+2/+1", "eV": {"HSE06": 0.43, "HISS": 0.86, "TASK": -0.15, "r²SCAN": -0.07}, "against Al₀.₂₅Ga₀.₇₅N": {"in the gap": ["HSE06", "HISS"], "under the valence edge": ["TASK", "r²SCAN"]}, "in_HSE06": {"both_charges_can_be_the_lowest": true, "mass_weighted_distortion_angstrom_root_u": 3.7, "from the edges of Al₀.₂₅Ga₀.₇₅N, eV": {"over_valence": 0.43, "under_conduction": 3.29}, "from the edges of amorphous SiO₂, eV": {"over_valence": 1.35, "under_conduction": 6.12}, "at the fixed atoms of charge +2": {"vertical_level_eV": 1.52, "relaxation_energy_eV": 1.09}, "at the fixed atoms of charge +1": {"vertical_level_eV": -0.46, "relaxation_energy_eV": 0.89}, "eV in a cell of twice the area": 0.45}}, {"charges": "+1/0", "eV": {"HSE06": 3.19, "HISS": 3.72, "TASK": 2.77, "r²SCAN": 2.54}, "against Al₀.₂₅Ga₀.₇₅N": {"in the gap": ["HSE06", "HISS", "TASK", "r²SCAN"]}, "in_HSE06": {"both_charges_can_be_the_lowest": true, "mass_weighted_distortion_angstrom_root_u": 3.2, "from the edges of Al₀.₂₅Ga₀.₇₅N, eV": {"over_valence": 3.19, "under_conduction": 0.53}, "from the edges of amorphous SiO₂, eV": {"over_valence": 4.12, "under_conduction": 3.35}, "at the fixed atoms of charge +1": {"vertical_level_eV": 4.01, "relaxation_energy_eV": 0.82}, "at the fixed atoms of charge 0": {"vertical_level_eV": 2.33, "relaxation_energy_eV": 0.87}, "eV in a cell of twice the area": 3.2}}, {"charges": "0/−1", "eV": {"HSE06": 3.52, "HISS": 3.94, "TASK": 3.19, "r²SCAN": 2.98}, "against Al₀.₂₅Ga₀.₇₅N": {"in the gap": ["HSE06", "HISS", "TASK"], "over the conduction edge": ["r²SCAN"]}, "in_HSE06": {"both_charges_can_be_the_lowest": true, "mass_weighted_distortion_angstrom_root_u": 10.7, "that without the shift of the whole Al₀.₂₅Ga₀.₇₅N against the rest": 9.0, "note": "The two charges differ in their bonds, so the distortion and any relaxation energy include that rebonding, which may have a barrier.", "note_on_the_distortion": "Its largest move is O219's, about 7 Å from the defect, and may be a rearrangement of the stack's own. The atoms within 5 Å of the defect give 6.9 Å√u.", "from the edges of Al₀.₂₅Ga₀.₇₅N, eV": {"over_valence": 3.52, "under_conduction": 0.2}, "from the edges of amorphous SiO₂, eV": {"over_valence": 4.44, "under_conduction": 3.03}, "at the fixed atoms of charge 0": {"vertical_level_eV": 4.27, "relaxation_energy_eV": 0.75}, "at the fixed atoms of charge −1": {"vertical_level_eV": 2.62, "relaxation_energy_eV": 0.9}, "eV in a cell of twice the area": 3.53}}], "U = E(q+1) + E(q−1) − 2E(q), in eV, by q": {"+2": {"HSE06": 0.0, "HISS": 0.01, "TASK": -0.09, "r²SCAN": 0.1}, "+1": {"HSE06": 2.76, "HISS": 2.86, "TASK": 2.92, "r²SCAN": 2.61}, "0": {"HSE06": 0.33, "HISS": 0.21, "TASK": 0.41, "r²SCAN": 0.44}, "−1": {"r²SCAN": 0.77}}, "charge_states": [{"charge": "+3", "formation_energy_eV": {"HSE06": 0.81, "HISS": -0.09, "r²SCAN": 2.72}, "in_HSE06": {"net_spin_moment_mu_B": 0, "atoms": [{"atom": "Al106", "bonds_angstrom": {"N91": 1.815, "N97": 1.823, "N121": 1.854}, "bond_angles_degrees": [116.4, 120.5, 120.7], "iao_charge": 1.11, "iao_charge_in_the_clean_stack": 1.08}, {"atom": "Al109", "bonds_angstrom": {"N124": 1.769, "N93": 1.8, "N95": 1.808}, "bond_angles_degrees": [113.6, 114.1, 126.6], "iao_charge": 1.11, "iao_charge_in_the_clean_stack": 1.08}, {"atom": "Ga77", "bonds_angstrom": {"N61": 1.872, "N64": 1.879, "N72": 1.882}, "bond_angles_degrees": [118.1, 119.8, 121.9], "iao_charge": 0.87, "iao_charge_in_the_clean_stack": 0.85}, {"atom": "Ga117", "bonds_angstrom": {"N94": 1.867, "N99": 1.874, "N132": 1.894}, "bond_angles_degrees": [118.1, 118.3, 119.2], "iao_charge": 0.88, "iao_charge_in_the_clean_stack": 0.85}], "distances_across_the_defect_angstrom": {"Al109–Ga77": 3.87, "Al106–Ga117": 3.88, "Al106–Al109": 3.93, "Ga77–Ga117": 3.95, "Al109–Ga117": 3.99, "Al106–Ga77": 4.02}, "largest_move_of_a_host_atom_angstrom": {"within 5 Å": 0.56, "beyond": 0.16}, "localised_orbitals": [{"eV": 1.42, "spin": "both", "filling": 0.0, "share_on_the_near_atoms": 0.86, "largest_shares": {"Ga117": 0.18, "Al106": 0.14, "Al109": 0.13, "Ga77": 0.09}}, {"eV": 3.78, "spin": "both", "filling": 0.0, "share_on_the_near_atoms": 0.5, "largest_shares": {"Ga117": 0.12, "Ga137": 0.06, "Al106": 0.05, "N132": 0.04}}, {"eV": 4.49, "spin": "both", "filling": 0.0, "share_on_the_near_atoms": 0.4, "largest_shares": {"Al106": 0.08, "Ga117": 0.07, "Ga142": 0.05, "Al109": 0.04}}], "included_correction_for_periodic_images_eV": 1.19, "near_atoms_angstrom": {"Al106": [-2.12, -0.63, 0.82], "Al109": [0.56, 2.23, 0.58], "Ga117": [1.64, -1.6, 0.75], "Ga77": [0.05, -0.04, -2.52], "N124": [0.43, 1.8, 2.29], "N91": [-3.0, 0.71, -0.02], "N97": [-2.15, -2.26, 0.0], "N64": [0.46, 1.79, -2.52], "Ga137": [0.17, 0.13, 3.12], "N121": [-1.66, -0.49, 2.61], "N94": [3.1, -0.76, -0.05], "N61": [-1.75, -0.55, -2.62], "N72": [1.39, -1.36, -2.55], "N132": [1.32, -1.35, 2.6], "N93": [-0.88, 3.1, -0.06], "N95": [2.26, 2.39, -0.02], "N99": [0.95, -3.15, -0.06]}}, "change of HSE06's formation energy in a cell of twice the area, eV": -0.08}, {"charge": "+2", "formation_energy_eV": {"HSE06": 1.24, "HISS": 0.76, "r²SCAN": 2.54}, "in_HSE06": {"net_spin_moment_mu_B": 1, "atoms": [{"atom": "Al106", "bonds_angstrom": {"N91": 1.838, "N97": 1.847, "N121": 1.882}, "bond_angles_degrees": [113.7, 116.4, 117.1], "iao_charge": 1.01, "iao_charge_in_the_clean_stack": 1.08}, {"atom": "Al109", "bonds_angstrom": {"N124": 1.787, "N93": 1.822, "N95": 1.831}, "bond_angles_degrees": [110.8, 111.6, 121.7], "iao_charge": 1.03, "iao_charge_in_the_clean_stack": 1.08}, {"atom": "Ga77", "bonds_angstrom": {"N61": 1.886, "N64": 1.891, "N72": 1.895}, "bond_angles_degrees": [115.4, 116.9, 119.2], "iao_charge": 0.79, "iao_charge_in_the_clean_stack": 0.85}, {"atom": "Ga117", "bonds_angstrom": {"N94": 1.9, "N99": 1.908, "N132": 1.93}, "bond_angles_degrees": [114.0, 114.2, 114.9], "iao_charge": 0.74, "iao_charge_in_the_clean_stack": 0.85}], "distances_across_the_defect_angstrom": {"Al106–Ga117": 3.49, "Ga77–Ga117": 3.51, "Al109–Ga77": 3.51, "Al106–Ga77": 3.59, "Al106–Al109": 3.6, "Al109–Ga117": 3.63}, "largest_move_of_a_host_atom_angstrom": {"within 5 Å": 0.28, "beyond": 0.13}, "hirshfeld_spins": {"Ga117": 0.17, "Al106": 0.15, "Al109": 0.12, "Ga77": 0.12}, "hyperfine_couplings_MHz": [{"atom": "Ga117", "isotope": "Ga-69", "isotropic": 121.8, "principal_values": [86.9, 87.1, 191.5]}, {"atom": "Ga77", "isotope": "Ga-69", "isotropic": -34.9, "principal_values": [-55.2, -54.9, 5.5]}, {"atom": "Al106", "isotope": "Al-27", "isotropic": 28.5, "principal_values": [18.5, 18.6, 48.4]}, {"atom": "Al109", "isotope": "Al-27", "isotropic": 9.0, "principal_values": [1.6, 1.7, 23.6]}], "localised_orbitals": [{"eV": -0.21, "spin": "up", "filling": 1.0, "share_on_the_near_atoms": 0.82, "largest_shares": {"Ga117": 0.15, "Al106": 0.13, "Ga77": 0.1, "Al109": 0.1}}, {"eV": 1.31, "spin": "down", "filling": 0.0, "share_on_the_near_atoms": 0.86, "largest_shares": {"Ga117": 0.18, "Al106": 0.13, "Ga77": 0.13, "Al109": 0.11}}, {"eV": 3.39, "spin": "up", "filling": 0.0, "share_on_the_near_atoms": 0.7, "largest_shares": {"Ga117": 0.19, "Ga77": 0.11, "Al109": 0.1, "N132": 0.05}}, {"eV": 3.57, "spin": "up", "filling": 0.0, "share_on_the_near_atoms": 0.41, "largest_shares": {"Ga117": 0.09, "Al106": 0.07, "Ga137": 0.04, "Ga142": 0.03}}], "included_correction_for_periodic_images_eV": 0.54, "near_atoms_angstrom": {"Al106": [-1.92, -0.59, 0.72], "Ga117": [1.47, -1.45, 0.65], "Al109": [0.52, 2.06, 0.53], "Ga77": [0.05, -0.05, -2.23], "N124": [0.43, 1.82, 2.3], "N91": [-3.0, 0.7, -0.02], "N121": [-1.66, -0.49, 2.59], "Ga137": [0.16, 0.13, 3.11], "N64": [0.46, 1.78, -2.52], "N97": [-2.15, -2.26, -0.01], "N61": [-1.73, -0.55, -2.6], "N132": [1.31, -1.33, 2.57], "N94": [3.09, -0.76, -0.06], "N93": [-0.87, 3.07, -0.06], "N72": [1.39, -1.35, -2.54], "N95": [2.24, 2.38, -0.01], "N99": [0.95, -3.14, -0.07]}}, "change of HSE06's formation energy in a cell of twice the area, eV": -0.04}, {"charge": "+1", "formation_energy_eV": {"HSE06": 1.66, "HISS": 1.62, "r²SCAN": 2.47}, "in_HSE06": {"net_spin_moment_mu_B": 0, "atoms": [{"atom": "Al106", "bonds_angstrom": {"N91": 1.859, "N97": 1.867, "N121": 1.91}, "bond_angles_degrees": [111.5, 112.4, 113.8], "iao_charge": 0.95, "iao_charge_in_the_clean_stack": 1.08}, {"atom": "Al109", "bonds_angstrom": {"N124": 1.804, "N93": 1.842, "N95": 1.851}, "bond_angles_degrees": [107.9, 109.2, 118.1], "iao_charge": 0.99, "iao_charge_in_the_clean_stack": 1.08}, {"atom": "Ga77", "bonds_angstrom": {"N61": 1.935, "N64": 1.943, "N72": 1.946}, "bond_angles_degrees": [108.7, 110.3, 112.4], "iao_charge": 0.64, "iao_charge_in_the_clean_stack": 0.85}, {"atom": "Ga117", "bonds_angstrom": {"N94": 1.941, "N99": 1.952, "N132": 1.984}, "bond_angles_degrees": [108.3, 109.2, 109.4], "iao_charge": 0.64, "iao_charge_in_the_clean_stack": 0.85}], "distances_across_the_defect_angstrom": {"Ga77–Ga117": 3.05, "Al109–Ga77": 3.17, "Al106–Ga117": 3.21, "Al106–Ga77": 3.21, "Al109–Ga117": 3.35, "Al106–Al109": 3.4}, "largest_move_of_a_host_atom_angstrom": {"within 5 Å": 0.16, "beyond": 0.1}, "localised_orbitals": [{"eV": -0.15, "spin": "both", "filling": 1.0, "share_on_the_near_atoms": 0.76, "largest_shares": {"Ga117": 0.13, "Ga77": 0.12, "Al106": 0.1, "Al109": 0.07}}, {"eV": 3.73, "spin": "both", "filling": 0.0, "share_on_the_near_atoms": 0.72, "largest_shares": {"Ga117": 0.18, "Ga77": 0.13, "Al109": 0.08, "Al106": 0.06}}, {"eV": 3.95, "spin": "both", "filling": 0.0, "share_on_the_near_atoms": 0.41, "largest_shares": {"Ga117": 0.08, "Al106": 0.08, "Ga77": 0.03, "Al109": 0.03}}, {"eV": 4.1, "spin": "both", "filling": 0.0, "share_on_the_near_atoms": 0.62, "largest_shares": {"Ga77": 0.11, "Al106": 0.11, "Al109": 0.1, "Ga117": 0.06}}], "included_correction_for_periodic_images_eV": 0.14, "near_atoms_angstrom": {"Ga77": [0.05, -0.06, -1.92], "Ga117": [1.32, -1.31, 0.55], "Al106": [-1.8, -0.56, 0.65], "Al109": [0.5, 1.94, 0.5], "N124": [0.42, 1.82, 2.3], "N91": [-2.99, 0.7, -0.02], "N64": [0.45, 1.75, -2.5], "N121": [-1.66, -0.49, 2.56], "Ga137": [0.15, 0.12, 3.09], "N61": [-1.71, -0.54, -2.57], "N97": [-2.16, -2.27, -0.01], "N132": [1.29, -1.32, 2.54], "N94": [3.08, -0.76, -0.06], "N93": [-0.86, 3.05, -0.05], "N72": [1.38, -1.35, -2.53], "N95": [2.23, 2.37, -0.01], "N99": [0.94, -3.12, -0.07]}}, "change of HSE06's formation energy in a cell of twice the area, eV": -0.01}, {"charge": "0", "formation_energy_eV": {"HSE06": 4.86, "HISS": 5.34, "r²SCAN": 5.01}, "in_HSE06": {"net_spin_moment_mu_B": 1, "atoms": [{"atom": "Al106", "bonds_angstrom": {"N97": 1.887, "N91": 1.91, "N121": 1.937}, "bond_angles_degrees": [107.0, 108.1, 112.5], "iao_charge": 0.89, "iao_charge_in_the_clean_stack": 1.08}, {"atom": "Al109", "bonds_angstrom": {"N124": 1.84, "N93": 1.864, "N95": 1.879}, "bond_angles_degrees": [105.1, 105.4, 115.9], "iao_charge": 0.91, "iao_charge_in_the_clean_stack": 1.08}, {"atom": "Ga77", "bonds_angstrom": {"N64": 1.97, "N61": 1.976, "N72": 2.008}, "bond_angles_degrees": [103.9, 108.4, 110.2], "iao_charge": 0.53, "iao_charge_in_the_clean_stack": 0.85}, {"atom": "Ga117", "bonds_angstrom": {"N99": 1.978, "N94": 2.007, "N132": 2.026}, "bond_angles_degrees": [105.0, 106.2, 110.6], "iao_charge": 0.52, "iao_charge_in_the_clean_stack": 0.85}], "distances_across_the_defect_angstrom": {"Al109–Ga77": 2.9, "Al106–Ga117": 2.98, "Al106–Ga77": 3.08, "Ga77–Ga117": 3.08, "Al106–Al109": 3.25, "Al109–Ga117": 3.3}, "largest_move_of_a_host_atom_angstrom": {"within 5 Å": 0.16, "beyond": 0.13}, "hirshfeld_spins": {"Ga117": 0.21, "Ga77": 0.15, "Al109": 0.1, "Al106": 0.09}, "hyperfine_couplings_MHz": [{"atom": "Ga117", "isotope": "Ga-69", "isotropic": 1499.8, "principal_values": [1447.5, 1452.4, 1599.5]}, {"atom": "Ga77", "isotope": "Ga-69", "isotropic": 924.3, "principal_values": [884.0, 890.8, 997.9]}, {"atom": "Al109", "isotope": "Al-27", "isotropic": 131.4, "principal_values": [120.9, 121.3, 152.1]}, {"atom": "Al106", "isotope": "Al-27", "isotropic": 30.2, "principal_values": [22.1, 24.7, 43.7]}], "localised_orbitals": [{"eV": -0.04, "spin": "up", "filling": 1.0, "share_on_the_near_atoms": 0.57, "largest_shares": {"Ga77": 0.09, "Ga117": 0.08, "Al106": 0.07, "Al109": 0.05}}, {"eV": 0.26, "spin": "down", "filling": 1.0, "share_on_the_near_atoms": 0.77, "largest_shares": {"Ga77": 0.13, "Ga117": 0.12, "Al106": 0.11, "Al109": 0.08}}, {"eV": 2.66, "spin": "up", "filling": 1.0, "share_on_the_near_atoms": 0.86, "largest_shares": {"Ga117": 0.2, "Ga77": 0.16, "Al109": 0.1, "Al106": 0.09}}, {"eV": 4.02, "spin": "down", "filling": 0.0, "share_on_the_near_atoms": 0.75, "largest_shares": {"Ga117": 0.18, "Ga77": 0.14, "Al109": 0.08, "Al106": 0.07}}, {"eV": 4.6, "spin": "up", "filling": 0.0, "share_on_the_near_atoms": 0.52, "largest_shares": {"Al106": 0.11, "Ga77": 0.07, "Al109": 0.07, "Ga142": 0.06}}, {"eV": 4.66, "spin": "down", "filling": 0.0, "share_on_the_near_atoms": 0.49, "largest_shares": {"Al106": 0.11, "Ga142": 0.07, "Al109": 0.06, "Ga77": 0.06}}], "included_correction_for_periodic_images_eV": 0.0, "near_atoms_angstrom": {"Ga77": [0.03, 0.06, -1.84], "Al106": [-1.67, -0.6, 0.64], "Ga117": [1.21, -1.36, 0.63], "Al109": [0.46, 1.85, 0.4], "N124": [0.42, 1.76, 2.24], "N91": [-2.96, 0.66, 0.0], "Ga137": [0.15, 0.07, 3.05], "N121": [-1.67, -0.52, 2.58], "N94": [3.02, -0.79, -0.03], "N72": [1.34, -1.31, -2.51], "N61": [-1.7, -0.53, -2.58], "N97": [-2.17, -2.29, -0.02], "N93": [-0.87, 3.07, -0.07], "N64": [0.46, 1.83, -2.59], "N95": [2.22, 2.35, -0.02], "N132": [1.33, -1.39, 2.65], "N99": [0.95, -3.19, -0.07]}}, "change of HSE06's formation energy in a cell of twice the area, eV": -0.01}, {"charge": "−1", "formation_energy_eV": {"HSE06": 8.37, "HISS": 9.27, "r²SCAN": 7.99}, "in_HSE06": {"net_spin_moment_mu_B": 0, "atoms": [{"atom": "Al106", "bonds_angstrom": {"N97": 1.901, "N91": 1.921, "N121": 1.945}, "bond_angles_degrees": [103.0, 106.0, 107.4], "iao_charge": 0.87, "iao_charge_in_the_clean_stack": 1.08}, {"atom": "Al109", "bonds_angstrom": {"N124": 1.869, "N93": 1.874, "N95": 1.888, "Ga77": 2.798}, "bond_angles_degrees": [95.9, 98.6, 103.7, 105.9, 114.6, 138.2], "iao_charge": 0.9, "iao_charge_in_the_clean_stack": 1.08}, {"atom": "Ga77", "bonds_angstrom": {"N64": 1.983, "N61": 2.006, "N72": 2.075, "Al109": 2.798}, "bond_angles_degrees": [76.1, 100.7, 107.4, 108.8, 124.7, 131.3], "iao_charge": 0.43, "iao_charge_in_the_clean_stack": 0.85}, {"atom": "Ga117", "bonds_angstrom": {"N99": 1.985, "N94": 2.036, "N132": 2.115}, "bond_angles_degrees": [103.3, 107.2, 111.0], "iao_charge": 0.43, "iao_charge_in_the_clean_stack": 0.85}, {"atom": "Ga137", "bonds_angstrom": {"N132": 1.898, "N124": 1.902, "N121": 1.932}, "bond_angles_degrees": [110.7, 120.7, 127.7], "iao_charge": 0.8, "iao_charge_in_the_clean_stack": 0.98}, {"atom": "O151", "bonds_angstrom": {"Si191": 1.598, "Ga140": 1.832}, "bond_angles_degrees": [142.3], "iao_charge": -0.87, "iao_charge_in_the_clean_stack": -0.82}, {"atom": "Ga142", "bonds_angstrom": {"N121": 1.884, "N135": 1.885, "N126": 1.898}, "bond_angles_degrees": [114.1, 115.6, 119.0], "iao_charge": 1.0, "iao_charge_in_the_clean_stack": 0.99}, {"atom": "O154", "bonds_angstrom": {"Si178": 1.625, "Al144": 1.79}, "bond_angles_degrees": [138.2], "iao_charge": -0.93, "iao_charge_in_the_clean_stack": -0.86}], "distances_across_the_defect_angstrom": {"Al109–Ga77": 2.8, "Al106–Ga77": 2.89, "Al106–Ga117": 2.96, "Al106–Al109": 3.14, "Ga77–Ga117": 3.19, "Al109–Ga117": 3.33}, "broken_bonds_angstrom": {"Ga137–O151": 2.97, "Ga142–O154": 2.91}, "largest_move_of_a_host_atom_angstrom": {"within 5 Å": 0.51, "beyond": 0.78}, "localised_orbitals": [{"eV": 0.4, "spin": "both", "filling": 1.0, "share_on_the_near_atoms": 0.67, "largest_shares": {"Ga77": 0.1, "Al106": 0.09, "Ga117": 0.07, "Al109": 0.06}}, {"eV": 2.94, "spin": "both", "filling": 1.0, "share_on_the_near_atoms": 0.86, "largest_shares": {"Ga117": 0.19, "Ga77": 0.15, "N132": 0.1, "Al109": 0.07}}, {"eV": 4.88, "spin": "both", "filling": 0.0, "share_on_the_near_atoms": 0.44, "largest_shares": {"Ga142": 0.16, "Al106": 0.09, "Al109": 0.06, "Ga77": 0.06}}, {"eV": 5.13, "spin": "both", "filling": 0.0, "share_on_the_near_atoms": 0.48, "largest_shares": {"Al106": 0.1, "Al109": 0.09, "Ga77": 0.06, "Ga117": 0.05}}], "included_correction_for_periodic_images_eV": 0.17, "near_atoms_angstrom": {"Ga77": [-0.09, 0.13, -1.82], "Al106": [-1.68, -0.56, 0.48], "Al109": [0.38, 1.81, 0.37], "Ga117": [1.15, -1.41, 0.69], "Ga137": [0.05, -0.13, 2.59], "N124": [0.37, 1.71, 2.23], "N94": [2.95, -0.81, -0.05], "N121": [-1.83, -0.55, 2.42], "N72": [1.25, -1.29, -2.53], "N91": [-3.05, 0.67, -0.06], "N95": [2.15, 2.33, -0.04], "N97": [-2.22, -2.3, -0.08], "N93": [-0.93, 3.08, -0.08], "N61": [-1.79, -0.52, -2.65], "N64": [0.4, 1.87, -2.65], "N99": [0.91, -3.22, -0.1], "N132": [1.34, -1.52, 2.79], "Ga142": [-2.21, -2.35, 2.82], "Ga140": [2.11, 2.13, 3.1], "N126": [-0.93, -3.68, 2.4], "Al144": [0.7, -3.18, 3.33], "O151": [1.61, 1.31, 4.67], "N135": [-4.01, -2.83, 2.52], "O154": [-0.29, -3.21, 4.82], "Si191": [1.69, 1.47, 6.26], "Si178": [-0.06, -3.18, 6.43]}}, "change of HSE06's formation energy in a cell of twice the area, eV": 0.0, "higher_forms_without_the_electronic_search": {"r²SCAN": [{"eV_higher": 0.4, "net_spin_moment_mu_B": 0, "new_bonds_angstrom": {"Ga77–Ga117": 2.63}, "broken_bonds_angstrom": {"Ga137–O151": 3.13, "Ga142–O154": 2.64}}]}}], "HSE06's levels beyond that range, without the electronic search, eV": {"−1/−2": 4.43, "−1/−3": 4.34}, "charges_tried_and_not_held": {"r²SCAN": {"−4": "an electron lay in the stack's own empty states, wholly or in part"}}, "agreement_of_the_functionals": {"formation_energies_of_one_sign": "4 of 5"}, "run_times": ["r²SCAN relaxation in our DFT code, 55 runs (265 to 266 atoms): 43 to 1,437 s each on 16 vCPUs (AMD EPYC, AMD EPYC 9755, Intel Xeon, Intel Xeon 6975P-C).", "search of the defect's forms with the learned potential PET-MAD, 2 runs (265 atoms): 284 to 376 s each on 16 vCPUs (AMD EPYC).", "r²SCAN single point with a search for lower states in our DFT code, 8 runs (265 to 266 atoms): 141 to 690 s each on 16 vCPUs (AMD EPYC, AMD EPYC 9755, Intel Xeon).", "r²SCAN rough single points on the proposed forms in our DFT code, 4 runs (265 atoms): 107 to 620 s each on 16 vCPUs (Intel Xeon).", "relaxations with a learned potential, and not DFT, 14 runs (265 atoms): 7 to 17 s each on one shared H100.", "HSE06 relaxation in our DFT code, 10 runs (265 to 531 atoms): 19 to 80 s each on one H100.", "HSE06 single point with a search for lower states in our DFT code (266 atoms): 35 s on one H200.", "HSE06 relaxation in our DFT code, 7 runs (265 atoms): 495 to 1,114 s each on 16 vCPUs (AMD EPYC, Intel Xeon, Intel Xeon 6975P-C).", "HSE06 relaxation in our DFT code, 6 runs (265 atoms): 390 to 728 s each on 32 vCPUs (AMD EPYC, Intel Xeon).", "HSE06 single point with a search for lower states in our DFT code, 6 runs (265 atoms): 841 to 2,213 s each on 32 vCPUs (AMD EPYC, AMD EPYC 9755, Intel Xeon).", "r²SCAN relaxation in our DFT code, 5 runs (265 atoms): 13 to 21 s each on one H100.", "r²SCAN single point with a search for lower states in our DFT code, 5 runs (265 atoms): 13 to 19 s each on one H100.", "HSE06 single point with a search for lower states in our DFT code, 11 runs (265 atoms): 37 to 123 s each on one H100.", "HISS single point with a search for lower states in our DFT code, 5 runs (265 to 266 atoms): 52 to 73 s each on one H100.", "HISS single point with a search for lower states in our DFT code (265 atoms): 722 s on 32 vCPUs (AMD EPYC).", "TASK single point with a search for lower states in our DFT code, 4 runs (265 atoms): 13 to 22 s each on one H100.", "TASK single point with a search for lower states in our DFT code, 2 runs (265 to 266 atoms): 122 to 433 s each on 16 vCPUs (AMD EPYC, Intel Xeon 6975P-C).", "HSE06 relaxation in our DFT code (532 atoms): 41 s on one H200."]}